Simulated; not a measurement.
{"formula": "BaAg2GeSeS3", "space_group": "Cm", "property": "second-order optical susceptibility", "method": {"name": "r²SCAN perturbation theory to third order, for the electrons at low frequency with the ions held, on the structure from r²SCAN+rVV10", "program": "The DFT code, with our own scripts for the figures over directions", "known_error": "In our tests on CdTe, ZnGeP₂, GaAs and ZnO, whose gaps in r²SCAN are under 1.5 eV, the largest entries were 1.2, 1.2, 1.35 and 3.2 times those measured with infrared light (ZnO's by Zu et al., arXiv:2304.14532), and a smaller entry was far rougher."}, "notes": ["The response has local fields but no excitons, and keeps r²SCAN's own gap, which is about 0.9 eV on its k-mesh, though a mesh can miss the band edges.", "d is half of χ⁽²⁾, in Voigt's notation with x along a, y along b and z normal to both. Symmetry, and Kleinman's at low frequency, gives the entries that aren't listed, and all change sign in the inverted crystal.", "A powder's d is Kurtz and Perry's root mean square over orientations, which ignores phase matching. The largest d is a size, without its sign.", "The remaining notes are on the crystal's structure and ground state.", "r²SCAN+rVV10 puts Cu's and Ag's filled d levels too high, so such a compound's gap is typically 0.6 to 1.1 eV too narrow, and can close."], "caution": "Some of these results are doubtful; see the notes after them.", "values": {"powder_d_pm_per_V": 8.32, "largest_d_with_pump_and_harmonic_polarised_alike_pm_per_V": 13.1, "light_polarised_for_that_d": "at θ = 88° from z and φ = 55° from x", "d_pm_per_V": {"d12": 11.3, "d13": -7.76, "d33": 1.44, "d31": 0.73, "d32": 0.59, "d11": 0.13}, "refractive_indices_for_light_polarised": {"at θ = 87° from z and φ = 180° from x": 2.358, "along b": 2.584, "at θ = 3° from z and φ = 0° from x": 2.611}, "miller_ratio_pm_per_V": 0.054}, "structure": {"cell": {"a": 8.077, "b": 9.672, "c": 6.331, "beta": 129.19}, "sites": [["Ag", "4b", 0, 0.2428, 0], ["Ba", "2a", 0.5018, 0, 0.487], ["Ge", "2a", 0.0178, 0, 0.51], ["Se", "2a", 0.6597, 0, 0.1103], ["S", "2a", 0.0416, 0, 0.8787], ["S", "4b", 0.1689, 0.1897, 0.5043]], "relaxed_in": "r²SCAN+rVV10", "starting_structure": "a calculated one from the Open Quantum Materials Database"}, "ground_state": {"method": "r²SCAN+rVV10", "program": "dft", "energy_above_hull_meV_per_atom": 5, "magnetic_order": "none"}, "notes_on_the_results": {"notes": ["Miller's ratio is the powder's d over the cube of the mean linear susceptibility. The run bounds its own numerical error at 0.14 pm/V in an entry of d.", "A polar vibration, at 16i cm⁻¹, is too near zero to tell whether the crystal would distort."]}, "run_times": {"this_property": ["r²SCAN DFPT Raman tensors and χ⁽²⁾ with their ground state (8 atoms, 4×4×4 k-mesh, 7×7×7 k-mesh for the density and further k-points of its own for the field's response): 3.5 min on 16 vCPUs (AMD EPYC)."]}}